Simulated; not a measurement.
{"formula": "Ba3Al11", "space_group": "Immm", "property": "relaxed structure and formation energy", "method": {"name": "r²SCAN", "program": "dft", "known_error": "On alloys and other crystals with few anions or none in our tests, it missed measured formation enthalpies by 0.05 eV per atom and volumes by 1.5% on average. Its competing phases and elements may have used any of our builds. Put on one zero, their energies agreed within 0.13 meV per atom in nine of ten, but about one magnetic run in fifty ended in another state."}, "notes": ["A learned potential took the relaxation's first steps, and DFT finished it. No distortion of lower symmetry was looked for, except any that an order of spins or orbitals brings, so the crystal may be unstable against one.", "The hull is built from a list of measured and predicted phases of these elements, in the same method. Most of those were relaxed by a learned potential and then loosely by DFT, which in a few left the potential's cell as it was.", "The states at the Fermi level are averaged over about 0.1 eV.", "A label such as Ba1 counts that element's sites, in the structure's order.", "The formation energy is relative to bcc Ba and fcc Al.", "Our list of phases has no other structure of this formula, so none was compared."], "structure": {"cell": {"a": 4.631, "b": 10.488, "c": 13.608}, "sites": [["Ba", "2a", 0, 0, 0], ["Ba", "4i", 0, 0, 0.3096], ["Al", "2d", 0.5, 0, 0.5], ["Al", "4h", 0, 0.2111, 0.5], ["Al", "8l", 0, 0.2758, 0.1402], ["Al", "8l", 0, 0.3626, 0.3387]], "relaxed_in": "r²SCAN", "before_relaxation": {"source": "a calculated one from the Alexandria database", "space_group": "Immm", "cell": {"a": 4.604, "b": 10.594, "c": 13.664}, "sites": [["Ba", "2a", 0, 0, 0], ["Ba", "4i", 0, 0, 0.3118], ["Al", "2d", 0.5, 0, 0.5], ["Al", "4h", 0, 0.2155, 0.5], ["Al", "8l", 0, 0.2754, 0.1393], ["Al", "8l", 0, 0.3632, 0.337]]}}, "values": {"formation_energy_eV_per_atom": -0.155, "energy_above_hull_meV_per_atom": 127, "cohesive_energy_eV_per_atom": 3.41, "band_gap_eV": 0.0, "states_at_fermi_level_per_eV_per_atom": 0.43, "unenhanced_sommerfeld_coefficient_mJ_per_K2_per_mol_of_atoms": 1.02, "density_g_per_cm3": 3.56, "volume_Å3_per_atom": 23.6, "magnetic_order": "none", "dimensions_of_bonding": 3, "is_polar": false, "nearest_neighbours_Å": {"Al–Al": 2.71, "Ba–Al": 3.37}, "neighbours": {"Ba1": "16 Al (4 at 3.47, 8 at 3.50 and 4 at 3.81 Å)", "Ba2": "16 Al at 3.37 to 3.82 Å", "Al1": "8 Al (4 at 3.03 and 4 at 3.20 Å) and 4 Ba at 3.47 Å [cuboctahedron]", "Al2": "8 Al (2 at 2.71, 4 at 3.00 and 2 at 3.20 Å) and 4 Ba (2 at 3.41 and 2 at 3.81 Å)", "Al3": "6 Al at 2.75 to 3.03 Å and 4 Ba (2 at 3.37, 1 at 3.47 and 1 at 3.70 Å)", "Al4": "5 Al at 2.71 to 2.88 Å and 5 Ba (2 at 3.39, 2 at 3.50 and 1 at 3.82 Å)"}, "lowest_mixture_of_other_formulas": [{"formula": "BaAl4", "space_group": "I4/mmm", "share_of_atoms": 0.901, "formation_energy_eV_per_atom": -0.28, "structure_is_from": "the Materials Project"}, {"formula": "Ba21Al40", "space_group": "P31m", "share_of_atoms": 0.099, "formation_energy_eV_per_atom": -0.298, "structure_is_from": "the Materials Project"}], "energy_above_that_mixture_meV_per_atom": 127}, "notes_on_the_results": {"notes": ["No moments survive from a start with parallel spins."]}, "run_times": {"relaxation_and_ground_state": ["The learned potential PET-MAD, first guess at the structure, which DFT may not use (14 atoms): 13 s on 4 vCPUs (Intel Xeon).", "r²SCAN single point, 3 runs (14 atoms): from 8 s (96 k-points, light settings) to 14 s (96 k-points, spin-polarised, light settings) on 4 vCPUs (Intel Xeon), summing to 35 s.", "r²SCAN single point (14 atoms, 288 k-points): 10 s on 16 vCPUs (Intel Xeon).", "r²SCAN relaxation (14 atoms, 135 k-points, 5 steps): 7 s on 16 vCPUs (Intel Xeon).", "r²SCAN single point with band energies (14 atoms, 135 k-points, bands at 148 k-points): 7 s on 16 vCPUs (AMD EPYC).", "Together these used 9.6 vCPU-minutes."]}}